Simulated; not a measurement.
{"formula": "Y2Pd", "space_group": "I4/mmm", "property": "electric field gradients and quadrupole couplings", "method": {"name": "r²SCAN", "program": "our DFT code", "known_error": "In our tests on 74 crystals, none a known magnet or with a U, 83 quadrupole couplings lay typically 10% from the measured ones, but small ones can be far off, and in four salts with nearly degenerate d orbitals Fe's Mössbauer splittings were mostly 1.6 to 3 times too large."}, "notes": ["The gradients are for atoms at rest. Vzz is the tensor's principal value of largest size. A coupling is the size of eQVzz/h, for the isotope's tabulated quadrupole moment Q (Stone, IAEA, INDC(NDS)-0833, 2021).", "The gradient at Pd is what is left of large parts that cancel. In our repeats of gradients over 0.3 × 10²¹ V/m² that passed our other checks, our DFT code's and VASP's sizes differed by over a quarter at 3 of 36 sites of Pd and 12 of 55 of Pt.", "The gradients are those of the magnetic state, whose order, uneven filling of the orbitals or slight distortion can give a site a gradient or an asymmetry that the structure's symmetry forbids. Where it makes a site's atoms differ, the largest is given. An NQR line leaves out the hyperfine field of that order, which would split it.", "The remaining notes are on the crystal's structure and ground state.", "r²SCAN can give a metal moments that are too large, or that the real one lacks, and can choose the wrong order."], "caution": "Some of these results are doubtful; see the notes after them.", "structure": {"cell": {"a": 3.572, "c": 11.878}, "sites": [["Y", "4e", 0, 0, 0.3584], ["Pd", "2a", 0, 0, 0]], "relaxed_in": "r²SCAN", "starting_structure": "a calculated one from the Alexandria database"}, "values": {"sites": {"Y": {"Vzz_1e21_V_per_m2": 3.2, "asymmetry": 0.0}, "Pd": {"Vzz_1e21_V_per_m2": -1.7, "asymmetry": 0.0, "Vzz_axis": "along c", "isotope": "105Pd", "quadrupole_coupling_size_MHz": 27.2, "highest_NQR_line_MHz": 8.15}}}, "ground_state": {"method": "r²SCAN", "program": "our DFT code", "energy_above_hull_meV_per_atom": 66, "magnetic_order": "ferromagnetic", "kind_of_order_is_decided_in_this_method": false}, "notes_on_the_results": {"notes": ["By Löwdin's projections, Pd's d orbitals hold 9.32 electrons, and dxy + dx²−y² − (dxz + dyz)/2 − dz² is +0.02, with z along the axis of Vzz. These counts move charge from anions to cations, so they compare only between sites with like neighbours, and to about 0.03 electron. A positive imbalance makes Vzz more positive, but uneven p orbitals, which aren't counted, often outweigh it.", "At Y, a coarser mesh of k-points may change the gradient by up to a quarter, or by 0.04 × 10²¹ V/m² where it is small.", "The remaining notes are on the crystal's structure and ground state.", "Another structure of this formula, one built by analogy with a form of Y₂Pt, in space group Pnma, lies 62 meV per atom below the crystal.", "The magnetic order is undecided, since the lowest states are too close to rank with confidence."]}, "run_times": {"this_property": ["Our DFT code, r²SCAN single point with electric field gradients, 2 runs (3 atoms, spin-polarised): 30 s (6,561 k-points) and 68 s (13,824 k-points) on 16 vCPUs (Intel Xeon).", "Our DFT code, r²SCAN single point (3 atoms, 3,200 k-points, spin-polarised): 87 s on 4 vCPUs (Intel Xeon).", "Together these used 32 vCPU-minutes."]}}